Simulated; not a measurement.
{"formula": "Ca2Rh5Ga2Sn", "space_group": "P4/mbm", "property": "Mössbauer parameters", "of": {"nucleus": "119Sn"}, "method": {"name": "r²SCAN", "program": "dft", "known_error": "In our tests its isomer shifts missed 27 measured ones by 0.12 mm/s on average, and its splittings were typically a quarter off, and too large for tin(II)."}, "notes": ["The parameters are for atoms at rest. Velocities are for the γ ray of 23.87 keV. The splitting has the sign of eQVzz, for the excited level's tabulated quadrupole moment Q of −132 mb (Stone, IAEA, INDC(NDS)-0833, 2021).", "The isomer shift is against CaSnO₃ or SnO₂, from the density at the nucleus by a straight line that is fitted to the measured shifts of 27 sites. How well it ranks similar crystals hasn't been tested.", "Spin–orbit coupling is left out, which can move the gradients at and beside Sn. In our tests it moved some heavy elements' by next to nothing, and Bi's in Bi₂Se₃ by over half."], "structure": {"cell": {"a": 10.184, "c": 3.285}, "sites": [["Ca", "4g", 0.1731, 0.6731, 0], ["Rh", "2c", 0, 0.5, 0.5], ["Rh", "8j", 0.0654, 0.2037, 0.5], ["Ga", "4g", 0.3736, 0.8736, 0], ["Sn", "2a", 0, 0, 0]], "relaxed_in": "r²SCAN", "starting_structure": "a calculated one from the Alexandria database"}, "values": {"sites": {"Sn": {"isomer_shift_mm_per_s": 1.4, "quadrupole_splitting_mm_per_s": -0.89, "Vzz_1e21_V_per_m2": 10.8, "asymmetry": 0, "Vzz_axis": "along c"}}}, "ground_state": {"method": "r²SCAN", "program": "dft", "energy_above_hull_meV_per_atom": 0, "magnetic_order": "none"}, "notes_on_the_results": {"notes": ["By Löwdin's projections, Sn's valence shell holds 1.27 s and 2.72 p electrons, of which the p orbital along the axis of Vzz holds 0.80 electrons, and the two across it 0.96 each on average. These counts move charge from anions to cations, so they compare only between sites with like neighbours, and to about 0.03 electron. In our tests an imbalance of under 0.2 electron followed the gradient poorly. In a few test crystals an s electron was worth about +3.6 mm/s of shift, and a p electron −0.4."]}, "run_times": {"this_property": ["r²SCAN single point with electric field gradients, 2 runs (20 atoms): 14 s (550 k-points) and 28 s (256 k-points) on 16 vCPUs.", "r²SCAN single point (20 atoms, 256 k-points): 33 s on 16 vCPUs (Intel Xeon).", "Together these used 20 vCPU-minutes."]}}